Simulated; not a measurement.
{"formula": "Rb2PdI6", "space_group": "Fm-3m", "property": "plasma frequency and Fermi velocity", "method": {"name": "r²SCAN+rVV10", "program": "The DFT code and BoltzTraP2 26.3.1", "known_error": "In our tests on 28 metals, its plasma frequencies missed the measured ones by 13% in the median and were mostly too high, most of all in the magnets Fe and FeSn, at 1.7 and 2.6 times the measured."}, "notes": ["BoltzTraP2 interpolated the bands from 165 irreducible k-points. The sums over the Fermi surface are at 300 K, without spin–orbit coupling. The plasma frequency is Drude's, unscreened. All electrons are taken to have one mean free path λ, which isn't calculated. Correlations that make electrons heavier are left out."], "caution": "Some of these results are doubtful; see the notes after them.", "structure": {"cell": {"a": 11.13}, "sites": [["Rb", "8c", 0.25, 0.25, 0.25], ["Pd", "4a", 0, 0, 0], ["I", "24e", 0.2423, 0, 0]], "relaxed_in": "r²SCAN+rVV10", "starting_structure": "a measured one from the Crystallography Open Database"}, "values": {"plasma_frequency_eV": 0.7, "rms_fermi_velocity_1e5_m_per_s": 2.13, "resistivity_times_mean_free_path_1e-16_ohm_m2": 256}, "ground_state": {"method": "r²SCAN+rVV10", "program": "dft", "energy_above_hull_meV_per_atom": 0, "magnetic_order": "none"}, "notes_on_the_results": {"notes": ["On their own k-mesh, these sums have 0.16 states per eV and atom at the Fermi level.", "In this method it has few carriers, whose number rests on a slight overlap of the bands, so these figures are only rough.", "The remaining notes are on the crystal's structure and ground state.", "The ground state's bands, in r²SCAN+rVV10, touch or overlap only slightly, and that functional can close a real gap.", "Spin–orbit coupling takes the ground state's density of states at the Fermi level from 0.16 to 0.08 per eV per atom."]}, "run_times": {"this_property": ["r²SCAN+rVV10 single point with band energies, 2 runs (9 atoms, 5×5×5 k-mesh): 13 s (bands at 16 k-points) and 18 s (bands at 35 k-points) on 4 vCPUs (AMD EPYC).", "r²SCAN+rVV10 single point with band energies, 5 runs (9 atoms, 5×5×5 k-mesh): from 11 s (bands at 72 k-points) to 20 s (bands at 320 k-points) on 16 vCPUs (AMD EPYC), summing to 78 s.", "BoltzTraP2, band interpolation and Boltzmann transport, 4 runs (9 atoms, 7 bands): from 3 s (16 irreducible k-points) to 3 s (165 irreducible k-points) on 4 vCPUs (AMD EPYC), summing to 12 s.", "Together these used 24 vCPU-minutes."]}}